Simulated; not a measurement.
{"formula": "La2SiN3", "space_group": "Cmce", "property": "band gap", "method": {"name": "HSE06, without phonons or spin–orbit coupling", "program": "dft", "known_error": "In our tests HSE06 closed several narrow gaps, of up to 0.3 eV, and an optical one of 0.75 eV. A zero can also be false where the real crystal has a lower symmetry."}, "notes": ["The calculation keeps the crystal's symmetry, so it could miss a gap that needs orbitals or charges to order, or atoms to pair."], "values": {"band_gap_eV": 0.0}, "structure": {"cell": {"a": 5.465, "b": 10.934, "c": 12.015}, "sites": [["La", "8f", 0, 0.0592, 0.141], ["La", "8f", 0, 0.1391, 0.572], ["Si", "8f", 0, 0.2437, 0.3328], ["N", "8e", 0.25, 0.2764, 0.25], ["N", "8f", 0, 0.0847, 0.3615], ["N", "8f", 0, 0.1577, 0.9477]], "relaxed_in": "r²SCAN", "starting_structure": "a calculated one from the Alexandria database"}, "ground_state": {"method": "r²SCAN", "program": "dft", "energy_above_hull_meV_per_atom": 35, "band_gap_eV": 0.0, "magnetic_order": "none"}, "run_times": {"this_property": ["HSE06 single point with band energies (24 atoms, 75 k-points, bands at 10 k-points): 63 s on 16 vCPUs (AMD EPYC)."]}}